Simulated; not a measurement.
{"formula": "C12H12Cl2N2O3", "space_group": "P-1", "property": "spin–orbit splittings at the band edges", "method": {"name": "r²SCAN with spin–orbit coupling", "program": "dft", "known_error": "In our tests on 11 semiconductors with no atom heavier than tellurium, r²SCAN's split-off energies were typically 5% under the measured ones (in Carrier and Wei, arXiv:cond-mat/0403409), while its gaps are usually too narrow, and its spin splittings have had only one test against measurement (Sakano et al., arXiv:1205.3005)."}, "notes": ["The bands, and so the gap, were made self-consistent with spin–orbit coupling, with no atom moved.", "The crystal has an inversion, which with time reversal keeps every level twofold, so no band's spins are split.", "Coordinates of k are in the reciprocal axes of the conventional cell.", "The remaining notes are on the crystal's structure and ground state.", "In a crystal of molecules, the gap in r²SCAN+rVV10 was typically 35 to 45% narrower than by G₀W₀ in our tests."], "values": {"r²SCAN_gap_without_the_coupling_eV": 2.37, "r²SCAN_gap_with_the_coupling_eV": 2.37, "valence_top_at": "zone-boundary point k = (0.5, −0.5, 0)", "conduction_bottom_at": "Γ", "valence_spin_splitting_meV": 0, "valence_spin_splitting_coefficient_α_eV_Å": 0, "conduction_spin_splitting_meV": 0, "conduction_spin_splitting_coefficient_α_eV_Å": 0}, "structure": {"cell": {"a": 8.481, "b": 9.352, "c": 9.811, "alpha": 118, "beta": 107.84, "gamma": 95.62}, "sites": [["C", "2i", 0.0179, 0.3535, 0.1673], ["C", "2i", 0.0369, 0.7157, 0.7517], ["C", "2i", 0.0527, 0.1854, 0.685], ["C", "2i", 0.0707, 0.3305, 0.4107], ["C", "2i", 0.1322, 0.8962, 0.3748], ["C", "2i", 0.18, 0.4703, 0.2514], ["C", "2i", 0.1919, 0.1829, 0.8175], ["C", "2i", 0.2339, 0.4471, 0.4942], ["C", "2i", 0.2882, 0.5176, 0.4137], ["C", "2i", 0.351, 0.0371, 0.3432], ["C", "2i", 0.3653, 0.0912, 0.2244], ["C", "2i", 0.3732, 0.2703, 0.8512], ["H", "2i", 0.0627, 0.6851, 0.9604], ["H", "2i", 0.1216, 0.8055, 0.5637], ["H", "2i", 0.1609, 0.8104, 0.8161], ["H", "2i", 0.3011, 0.1882, 0.2311], ["H", "2i", 0.316, 0.483, 0.6208], ["H", "2i", 0.308, 0.9848, 0.0948], ["H", "2i", 0.3849, 0.3978, 0.8759], ["H", "2i", 0.3975, 0.1434, 0.4735], ["H", "2i", 0.4138, 0.6091, 0.4765], ["H", "2i", 0.4018, 0.1974, 0.7415], ["H", "2i", 0.4214, 0.9456, 0.3432], ["H", "2i", 0.5016, 0.1402, 0.2549], ["O", "2i", 0.169, 0.9577, 0.2876], ["O", "2i", 0.1687, 0.1118, 0.8891], ["O", "2i", 0.2434, 0.9062, 0.497], ["N", "2i", 0.0075, 0.2564, 0.4854], ["N", "2i", 0.1099, 0.2573, 0.6142], ["Cl", "2i", 0.2501, 0.5587, 0.1516], ["Cl", "2i", 0.4666, 0.718, 0.9736]], "relaxed_in": "r²SCAN+rVV10", "starting_structure": "a measured one from the Crystallography Open Database"}, "ground_state": {"method": "r²SCAN+rVV10", "program": "dft", "energy_above_hull_meV_per_atom": 325, "magnetic_order": "none"}, "notes_on_the_results": {"notes": ["Without the coupling, neither edge is a threefold level that lies clear of the other bands, so no split-off energy is given.", "The remaining notes are on the crystal's structure and ground state.", "Its volume ends 8% smaller than in the measured structure from which it began. The calculation leaves out thermal and zero-point expansion."]}, "run_times": {"this_property": ["r²SCAN single point, 2 runs (62 atoms): 12 s (3×3×3 k-mesh) and 27 s (64 k-points) on 16 vCPUs (Intel Xeon).", "r²SCAN single point with band energies, 2 runs (62 atoms, 3×3×3 k-mesh): 24 s (bands at 39 k-points) and 49 s (bands at 96 k-points) on 16 vCPUs (Intel Xeon).", "r²SCAN+SOC single point with band energies (62 atoms, 3×3×3 k-mesh, with a search for the band edges over many further k-points): 28 s on 16 vCPUs (Intel Xeon).", "Together these used 37 vCPU-minutes."]}}